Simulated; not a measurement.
{"material": "amorphous La₀.₈Mg₀.₂O₁.₀₂N₀.₂₅ on GaN", "family": "amorphous insulators on GaN and silicon carbide", "design": {"channel": "GaN", "host": "La", "guest": "Mg", "share": 0.2, "nitrogen": 0.2}, "what": "one periodic stack of amorphous La₀.₈Mg₀.₂O₁.₀₂N₀.₂₅ and GaN(0001), with two interfaces", "formula": "Ga120La36Mg9H18N134O51", "method": "Quenched from the melt with the learned potential PET-MAD, and partly relaxed in r²SCAN with the channel's inner planes held. The barriers use this stack's line-up, HSE06 edges for the channel, and dielectric-dependent PBE0 edges for the vibrating glass. The channel is two mirrored halves, whose backs are capped with hydrogen and face each other across a gap.", "check_against_measurements": {"summary": "Barriers for holes were compared with 18 photoemission values from three groups, mostly of simple oxides on GaN. A change of insulator within one group's values was 0.63 eV off, against 1.03 eV for predicting no change, but among the metal oxides alone it was hardly better than predicting no change. Barriers for electrons failed the same check (1.6 eV off, no better than no change), and oxynitrides, the interface's own dipole and the other properties are unchecked.", "properties": {"barrier for holes": {"bar": "missed, with an error in a change of 0.63 eV, where 0.5 was allowed and predicting no change gives 1.03", "least_change_taken_as_resolved": "0.65 eV"}}, "failed": {"barrier for electrons": "an error in a change of 1.63 eV, against a bar of 0.50 and 1.60 for predicting no change"}}, "known_limit": "Against 12 measured cases on GaN and SiC, ten of this method's conduction edges were within about 0.8 eV, as often high as low. MgO's was about 3 eV too low, and that of an oxide of Al and Ti 1.5 eV too high. So a change in the barrier for electrons between insulators was no better than predicting none.", "caveats": ["By our own rule, a cell is partly crystallised if its cations' strongest Bragg peak is over half a perfect crystal's. Glassy ones have 0.15 to 0.4 of it, and some lie between.", "The hybrid's gaps of these glasses can miss those of real films by about 2 eV either way. Silica's is 9.9 eV against a measured 8.9 (Afanas'ev and Stesmans, 2000), and MgO's barriers on GaN are 2.3 eV for holes and 0.1 for electrons, against a measured 1.2 and 2.8 (Supardan and colleagues, 2019)."], "against_photoemission": "This very pair wasn't compared. In the check's La₂O₃ on GaN, the barrier for holes is 0.97 eV below one group's measured value. Nitrogen moves the valence edge, and this design may miss by another amount.", "quench_ps": 13.8, "partly_crystallised": false, "strongest_bragg_peak_of_the_cations": 0.287, "barriers_ev": {"electrons": 0.824, "holes": -0.527}, "r2scan_gap_at_one_k_point_ev": 1.664, "largest_force_left_ev_angstrom": 0.117, "structure_from_learned_potential": {"lattice_angstrom": [[9.567, 5.524, 0.0], [-9.567, 5.524, 0.0], [0.0, 0.0, 48.924]], "sites_fractional": [["Ga", 0.9909, 0.5097, 0.574], ["Ga", 0.1885, 0.8522, 0.5733], ["Ga", 0.0138, 0.0014, 0.5741], ["Ga", 0.1505, 0.3301, 0.576], ["Ga", 0.3402, 0.667, 0.5754], ["Ga", 0.3393, 0.1918, 0.5728], ["Ga", 0.4876, 0.4755, 0.5759], ["Ga", 0.6733, 0.8297, 0.5768], ["Ga", 0.4747, 0.9923, 0.5732], ["Ga", 0.6645, 0.329, 0.5636], ["Ga", 0.8508, 0.6573, 0.5746], ["Ga", 0.8247, 0.1609, 0.5758], ["N", 0.1721, 0.6709, 0.5621], ["N", 0.332, 0.0208, 0.5572], ["N", 0.1645, 0.1746, 0.56], ["N", 0.3293, 0.4956, 0.5622], ["N", 0.5057, 0.8359, 0.5621], ["N", 0.5059, 0.337, 0.5558], ["N", 0.6687, 0.6559, 0.5656], ["N", 0.8389, 0.9989, 0.5626], ["N", 0.6558, 0.1556, 0.5614], ["N", 0.8288, 0.4938, 0.5561], ["N", 0.0075, 0.8315, 0.561], ["N", 0.9868, 0.3359, 0.5618], ["Ga", 0.1678, 0.6671, 0.5212], ["Ga", 0.333, 0.0027, 0.5189], ["Ga", 0.1663, 0.1679, 0.5205], ["Ga", 0.3322, 0.4989, 0.5216], ["Ga", 0.501, 0.8329, 0.5214], ["Ga", 0.4984, 0.3335, 0.5175], ["Ga", 0.6665, 0.6641, 0.5223], ["Ga", 0.8344, 0.9996, 0.5216], ["Ga", 0.6657, 0.1627, 0.5198], ["Ga", 0.8347, 0.5012, 0.5176], ["Ga", 0.0014, 0.8337, 0.5207], ["Ga", 0.9986, 0.3338, 0.5214], ["N", 0.0, 0.5, 0.5073], ["N", 0.1667, 0.8333, 0.5073], ["N", 0.0, 0.0, 0.5073], ["N", 0.1667, 0.3333, 0.5073], ["N", 0.3333, 0.6667, 0.5073], ["N", 0.3333, 0.1667, 0.5073], ["N", 0.5, 0.5, 0.5073], ["N", 0.6667, 0.8333, 0.5073], ["N", 0.5, 0.0, 0.5073], ["N", 0.6667, 0.3333, 0.5073], ["N", 0.8333, 0.6667, 0.5073], ["N", 0.8333, 0.1667, 0.5073], ["Ga", 0.0, 0.5, 0.4673], ["Ga", 0.1667, 0.8333, 0.4673], ["Ga", 0.0, 0.0, 0.4673], ["Ga", 0.1667, 0.3333, 0.4673], ["Ga", 0.3333, 0.6667, 0.4673], ["Ga", 0.3333, 0.1667, 0.4673], ["Ga", 0.5, 0.5, 0.4673], ["Ga", 0.6667, 0.8333, 0.4673], ["Ga", 0.5, 0.0, 0.4673], ["Ga", 0.6667, 0.3333, 0.4673], ["Ga", 0.8333, 0.6667, 0.4673], ["Ga", 0.8333, 0.1667, 0.4673], ["N", 0.1667, 0.6667, 0.4542], ["N", 0.3333, 1.0, 0.4542], ["N", 0.1667, 0.1667, 0.4542], ["N", 0.3333, 0.5, 0.4542], ["N", 0.5, 0.8333, 0.4542], ["N", 0.5, 0.3333, 0.4542], ["N", 0.6667, 0.6667, 0.4542], ["N", 0.8333, 1.0, 0.4542], ["N", 0.6667, 0.1667, 0.4542], ["N", 0.8333, 0.5, 0.4542], ["N", 0.0, 0.8333, 0.4542], ["N", 1.0, 0.3333, 0.4542], ["Ga", 0.1667, 0.6667, 0.4142], ["Ga", 0.3333, 1.0, 0.4142], ["Ga", 0.1667, 0.1667, 0.4142], ["Ga", 0.3333, 0.5, 0.4142], ["Ga", 0.5, 0.8333, 0.4142], ["Ga", 0.5, 0.3333, 0.4142], ["Ga", 0.6667, 0.6667, 0.4142], ["Ga", 0.8333, 1.0, 0.4142], ["Ga", 0.6667, 0.1667, 0.4142], ["Ga", 0.8333, 0.5, 0.4142], ["Ga", 0.0, 0.8333, 0.4142], ["Ga", 1.0, 0.3333, 0.4142], ["N", 0.0, 0.5, 0.4012], ["N", 0.1667, 0.8333, 0.4012], ["N", 0.0, 0.0, 0.4012], ["N", 0.1667, 0.3333, 0.4012], ["N", 0.3333, 0.6667, 0.4012], ["N", 0.3333, 0.1667, 0.4012], ["N", 0.5, 0.5, 0.4012], ["N", 0.6667, 0.8333, 0.4012], ["N", 0.5, 0.0, 0.4012], ["N", 0.6667, 0.3333, 0.4012], ["N", 0.8333, 0.6667, 0.4012], ["N", 0.8333, 0.1667, 0.4012], ["Ga", 0.0, 0.5, 0.3611], ["Ga", 0.1667, 0.8333, 0.3611], ["Ga", 0.0, 0.0, 0.3611], ["Ga", 0.1667, 0.3333, 0.3611], ["Ga", 0.3333, 0.6667, 0.3611], ["Ga", 0.3333, 0.1667, 0.3611], ["Ga", 0.5, 0.5, 0.3611], ["Ga", 0.6667, 0.8333, 0.3611], ["Ga", 0.5, 0.0, 0.3611], ["Ga", 0.6667, 0.3333, 0.3611], ["Ga", 0.8333, 0.6667, 0.3611], ["Ga", 0.8333, 0.1667, 0.3611], ["N", 0.1667, 0.6667, 0.3481], ["N", 0.3333, 1.0, 0.3481], ["N", 0.1667, 0.1667, 0.3481], ["N", 0.3333, 0.5, 0.3481], ["N", 0.5, 0.8333, 0.3481], ["N", 0.5, 0.3333, 0.3481], ["N", 0.6667, 0.6667, 0.3481], ["N", 0.8333, 1.0, 0.3481], ["N", 0.6667, 0.1667, 0.3481], ["N", 0.8333, 0.5, 0.3481], ["N", 0.0, 0.8333, 0.3481], ["N", 1.0, 0.3333, 0.3481], ["H", 0.3333, 1.0, 0.3272], ["H", 0.1667, 0.1667, 0.3272], ["H", 0.3333, 0.5, 0.3272], ["H", 0.5, 0.8333, 0.3272], ["H", 0.6667, 0.6667, 0.3272], ["H", 0.6667, 0.1667, 0.3272], ["H", 0.8333, 0.5, 0.3272], ["H", 0.0, 0.8333, 0.3272], ["H", 1.0, 0.3333, 0.3272], ["Ga", 0.9986, 0.5109, 0.9968], ["Ga", 0.173, 0.8516, 0.0023], ["Ga", 0.0193, 0.9973, 0.0002], ["Ga", 0.1707, 0.3385, 0.9982], ["Ga", 0.3425, 0.6935, 0.9977], ["Ga", 0.3194, 0.1501, 0.002], ["Ga", 0.504, 0.5007, 0.9955], ["Ga", 0.677, 0.8361, 0.9973], ["Ga", 0.4865, 0.9763, 0.002], ["Ga", 0.6522, 0.3176, 0.001], ["Ga", 0.8305, 0.6607, 0.0084], ["Ga", 0.8397, 0.1634, 0.9975], ["N", 0.1664, 0.6742, 0.0123], ["N", 0.3415, 0.0033, 0.017], ["N", 0.1672, 0.1741, 0.0144], ["N", 0.3383, 0.5118, 0.0087], ["N", 0.5153, 0.83, 0.0152], ["N", 0.4889, 0.3283, 0.0118], ["N", 0.6653, 0.6654, 0.0125], ["N", 0.8466, 0.9999, 0.0109], ["N", 0.6644, 0.1537, 0.0113], ["N", 0.8235, 0.4888, 0.0131], ["N", 0.995, 0.8256, 0.016], ["N", 0.0009, 0.3399, 0.0103], ["Ga", 0.1669, 0.667, 0.0525], ["Ga", 0.3349, 0.0009, 0.0554], ["Ga", 0.1667, 0.1684, 0.0538], ["Ga", 0.3344, 0.5024, 0.0511], ["Ga", 0.5016, 0.8322, 0.0539], ["Ga", 0.498, 0.3334, 0.0525], ["Ga", 0.6636, 0.667, 0.0533], ["Ga", 0.8347, 0.9997, 0.0519], ["Ga", 0.6664, 0.1638, 0.0524], ["Ga", 0.833, 0.4967, 0.0538], ["Ga", 0.0007, 0.8341, 0.0552], ["Ga", 0.0003, 0.3342, 0.0516], ["N", 0.0, 0.5, 0.0662], ["N", 0.1667, 0.8333, 0.0662], ["N", 0.0, 0.0, 0.0662], ["N", 0.1667, 0.3333, 0.0662], ["N", 0.3333, 0.6667, 0.0662], ["N", 0.3333, 0.1667, 0.0662], ["N", 0.5, 0.5, 0.0662], ["N", 0.6667, 0.8333, 0.0662], ["N", 0.5, 0.0, 0.0662], ["N", 0.6667, 0.3333, 0.0662], ["N", 0.8333, 0.6667, 0.0662], ["N", 0.8333, 0.1667, 0.0662], ["Ga", 0.0, 0.5, 0.1062], ["Ga", 0.1667, 0.8333, 0.1062], ["Ga", 0.0, 0.0, 0.1062], ["Ga", 0.1667, 0.3333, 0.1062], ["Ga", 0.3333, 0.6667, 0.1062], ["Ga", 0.3333, 0.1667, 0.1062], ["Ga", 0.5, 0.5, 0.1062], ["Ga", 0.6667, 0.8333, 0.1062], ["Ga", 0.5, 0.0, 0.1062], ["Ga", 0.6667, 0.3333, 0.1062], ["Ga", 0.8333, 0.6667, 0.1062], ["Ga", 0.8333, 0.1667, 0.1062], ["N", 0.1667, 0.6667, 0.1193], ["N", 0.3333, 1.0, 0.1193], ["N", 0.1667, 0.1667, 0.1193], ["N", 0.3333, 0.5, 0.1193], ["N", 0.5, 0.8333, 0.1193], ["N", 0.5, 0.3333, 0.1193], ["N", 0.6667, 0.6667, 0.1193], ["N", 0.8333, 1.0, 0.1193], ["N", 0.6667, 0.1667, 0.1193], ["N", 0.8333, 0.5, 0.1193], ["N", 0.0, 0.8333, 0.1193], ["N", 1.0, 0.3333, 0.1193], ["Ga", 0.1667, 0.6667, 0.1593], ["Ga", 0.3333, 1.0, 0.1593], ["Ga", 0.1667, 0.1667, 0.1593], ["Ga", 0.3333, 0.5, 0.1593], ["Ga", 0.5, 0.8333, 0.1593], ["Ga", 0.5, 0.3333, 0.1593], ["Ga", 0.6667, 0.6667, 0.1593], ["Ga", 0.8333, 1.0, 0.1593], ["Ga", 0.6667, 0.1667, 0.1593], ["Ga", 0.8333, 0.5, 0.1593], ["Ga", 0.0, 0.8333, 0.1593], ["Ga", 1.0, 0.3333, 0.1593], ["N", 0.0, 0.5, 0.1723], ["N", 0.1667, 0.8333, 0.1723], ["N", 0.0, 0.0, 0.1723], ["N", 0.1667, 0.3333, 0.1723], ["N", 0.3333, 0.6667, 0.1723], ["N", 0.3333, 0.1667, 0.1723], ["N", 0.5, 0.5, 0.1723], ["N", 0.6667, 0.8333, 0.1723], ["N", 0.5, 0.0, 0.1723], ["N", 0.6667, 0.3333, 0.1723], ["N", 0.8333, 0.6667, 0.1723], ["N", 0.8333, 0.1667, 0.1723], ["Ga", 0.0, 0.5, 0.2123], ["Ga", 0.1667, 0.8333, 0.2123], ["Ga", 0.0, 0.0, 0.2123], ["Ga", 0.1667, 0.3333, 0.2123], ["Ga", 0.3333, 0.6667, 0.2123], ["Ga", 0.3333, 0.1667, 0.2123], ["Ga", 0.5, 0.5, 0.2123], ["Ga", 0.6667, 0.8333, 0.2123], ["Ga", 0.5, 0.0, 0.2123], ["Ga", 0.6667, 0.3333, 0.2123], ["Ga", 0.8333, 0.6667, 0.2123], ["Ga", 0.8333, 0.1667, 0.2123], ["N", 0.1667, 0.6667, 0.2254], ["N", 0.3333, 1.0, 0.2254], ["N", 0.1667, 0.1667, 0.2254], ["N", 0.3333, 0.5, 0.2254], ["N", 0.5, 0.8333, 0.2254], ["N", 0.5, 0.3333, 0.2254], ["N", 0.6667, 0.6667, 0.2254], ["N", 0.8333, 1.0, 0.2254], ["N", 0.6667, 0.1667, 0.2254], ["N", 0.8333, 0.5, 0.2254], ["N", 0.0, 0.8333, 0.2254], ["N", 1.0, 0.3333, 0.2254], ["H", 0.3333, 1.0, 0.2463], ["H", 0.1667, 0.1667, 0.2463], ["H", 0.3333, 0.5, 0.2463], ["H", 0.5, 0.8333, 0.2463], ["H", 0.6667, 0.6667, 0.2463], ["H", 0.6667, 0.1667, 0.2463], ["H", 0.8333, 0.5, 0.2463], ["H", 0.0, 0.8333, 0.2463], ["H", 1.0, 0.3333, 0.2463], ["La", 0.7645, 0.243, 0.8761], ["La", 0.3943, 0.1607, 0.875], ["O", 0.1213, 0.7328, 0.7159], ["O", 0.2906, 0.6557, 0.851], ["N", 0.1643, 0.9832, 0.9741], ["N", 0.4596, 0.9952, 0.853], ["O", 0.6884, 0.5722, 0.8173], ["O", 0.2026, 0.301, 0.7481], ["Mg", 0.8937, 0.9475, 0.744], ["Mg", 0.49, 0.5019, 0.8083], ["N", 0.3947, 0.6145, 0.7306], ["La", 0.3377, 0.4994, 0.8858], ["O", 0.4428, 0.357, 0.7805], ["La", 0.8996, 0.0191, 0.6364], ["N", 0.6736, 0.2614, 0.72], ["N", 0.0379, 0.3597, 0.8866], ["La", 0.405, 0.8572, 0.89], ["O", 0.0628, 0.4421, 0.7171], ["O", 0.0436, 0.05, 0.7163], ["Mg", 0.4261, 0.4227, 0.7423], ["N", 0.9881, 0.5527, 0.9592], ["Mg", 0.8165, 0.9939, 0.9337], ["La", 0.2092, 0.2112, 0.7977], ["Mg", 0.2097, 0.1335, 0.7385], ["O", 0.98, 0.5383, 0.7642], ["O", 0.387, 0.6029, 0.7968], ["N", 0.3828, 0.853, 0.9694], ["La", 0.2345, 0.9001, 0.8294], ["O", 0.352, 0.6645, 0.6136], ["O", 0.2338, 0.2322, 0.6636], ["La", 0.0635, 0.1733, 0.8689], ["O", 0.3568, 0.4201, 0.8411], ["O", 0.9327, 0.0206, 0.7821], ["O", 0.0108, 0.7412, 0.8071], ["O", 0.8322, 0.8009, 0.6673], ["O", 0.4969, 0.815, 0.6752], ["O", 0.235, 0.0428, 0.7706], ["N", 0.5712, 0.6644, 0.8948], ["La", 0.1272, 0.7961, 0.7627], ["La", 0.5123, 0.1755, 0.7583], ["La", 0.0605, 0.5834, 0.8741], ["O", 0.5135, 0.1064, 0.6601], ["N", 0.397, 0.32, 0.6054], ["La", 0.3155, 0.4416, 0.6358], ["O", 0.3304, 0.8234, 0.7935], ["La", 0.8372, 0.479, 0.8025], ["O", 0.3918, 0.2339, 0.7239], ["O", 0.5603, 0.5242, 0.9591], ["O", 0.1638, 0.8373, 0.8774], ["O", 0.6444, 0.8506, 0.8189], ["La", 0.2687, 0.6688, 0.6976], ["La", 0.298, 0.0883, 0.6364], ["O", 0.6091, 0.5096, 0.7199], ["La", 0.8727, 0.4816, 0.7201], ["La", 0.594, 0.0921, 0.9438], ["O", 0.8501, 0.4541, 0.8494], ["La", 0.6458, 0.0557, 0.7013], ["N", 0.9814, 0.0128, 0.9086], ["Mg", 0.4355, 0.7769, 0.8216], ["N", 0.9315, 0.5917, 0.6058], ["O", 0.7066, 0.9004, 0.7312], ["La", 0.9037, 0.3414, 0.6429], ["O", 0.1469, 0.5134, 0.6591], ["O", 0.5446, 0.5248, 0.6613], ["La", 0.8384, 0.146, 0.8031], ["O", 0.7094, 0.2475, 0.7894], ["La", 0.5402, 0.3209, 0.6879], ["O", 0.0666, 0.0055, 0.6107], ["La", 0.8432, 0.8119, 0.8082], ["O", 0.4705, 0.96, 0.7374], ["N", 0.3403, 0.9186, 0.6056], ["O", 0.8646, 0.8177, 0.8561], ["Mg", 0.2407, 0.4939, 0.8249], ["O", 0.8059, 0.4792, 0.6685], ["La", 0.1614, 0.699, 0.6291], ["O", 0.223, 0.6351, 0.9125], ["O", 0.7871, 0.3098, 0.9206], ["O", 0.1672, 0.3098, 0.9604], ["O", 0.2032, 0.0923, 0.8389], ["O", 0.606, 0.3412, 0.885], ["La", 0.1885, 0.14, 0.937], ["O", 0.6187, 0.2878, 0.964], ["La", 0.7027, 0.8835, 0.8683], ["La", 0.751, 0.6098, 0.6392], ["O", 0.3848, 0.0286, 0.9158], ["O", 0.836, 0.1484, 0.9592], ["O", 0.9293, 0.7898, 0.7422], ["Mg", 0.9878, 0.8432, 0.8888], ["O", 0.0983, 0.3219, 0.6127], ["La", 0.0908, 0.265, 0.6969], ["O", 0.8929, 0.6396, 0.8999], ["O", 0.691, 0.8376, 0.615], ["O", 0.2779, 0.2667, 0.897], ["O", 0.6688, 0.005, 0.9063], ["N", 0.8785, 0.1654, 0.6715], ["La", 0.7556, 0.4854, 0.9384], ["O", 0.1666, 0.863, 0.658], ["N", 0.0734, 0.3362, 0.8046], ["O", 0.8428, 0.1105, 0.8501], ["La", 0.0259, 0.8536, 0.6947], ["La", 0.5328, 0.9195, 0.6331], ["La", 0.5045, 0.8035, 0.7617], ["O", 0.7842, 0.1373, 0.6132], ["La", 0.164, 0.4758, 0.7623], ["O", 0.6886, 0.8427, 0.9591], ["La", 0.7056, 0.5593, 0.8673], ["La", 0.6146, 0.6946, 0.7001], ["Mg", 0.5857, 0.6786, 0.9367], ["La", 0.0151, 0.3709, 0.9359], ["La", 0.1806, 0.7749, 0.9424]]}, "structure_after_r2scan": {"lattice_angstrom": [[9.567, 5.524, 0.0], [-9.567, 5.524, 0.0], [0.0, 0.0, 48.924]], "sites_fractional": [["Ga", 0.992, 0.5089, 0.5742], ["Ga", 0.1894, 0.8512, 0.5738], ["Ga", 0.0152, 0.0006, 0.5742], ["Ga", 0.1521, 0.3299, 0.5761], ["Ga", 0.3412, 0.6658, 0.5753], ["Ga", 0.3406, 0.1918, 0.5728], ["Ga", 0.4895, 0.4754, 0.5759], ["Ga", 0.6749, 0.8297, 0.5769], ["Ga", 0.4753, 0.9914, 0.5733], ["Ga", 0.6647, 0.3288, 0.5645], ["Ga", 0.8526, 0.6571, 0.5745], ["Ga", 0.8263, 0.161, 0.5759], ["N", 0.1732, 0.6702, 0.562], ["N", 0.3329, 0.0204, 0.5573], ["N", 0.1656, 0.1739, 0.5601], ["N", 0.3307, 0.4947, 0.562], ["N", 0.5067, 0.8352, 0.562], ["N", 0.5067, 0.3365, 0.5556], ["N", 0.6704, 0.6563, 0.5652], ["N", 0.8406, 0.9991, 0.5625], ["N", 0.6568, 0.1556, 0.5615], ["N", 0.8293, 0.4928, 0.5562], ["N", 0.009, 0.8313, 0.561], ["N", 0.9883, 0.3353, 0.5618], ["Ga", 0.168, 0.6671, 0.5214], ["Ga", 0.333, 0.0027, 0.5191], ["Ga", 0.1664, 0.1679, 0.5207], ["Ga", 0.3324, 0.4987, 0.5217], ["Ga", 0.5012, 0.8328, 0.5215], ["Ga", 0.4989, 0.3336, 0.5176], ["Ga", 0.6667, 0.664, 0.5225], ["Ga", 0.8347, 0.9996, 0.5218], ["Ga", 0.6656, 0.1627, 0.5202], ["Ga", 0.8345, 0.5009, 0.5179], ["Ga", 0.0017, 0.8337, 0.5209], ["Ga", 0.9986, 0.3339, 0.5216], ["N", 0.0, 0.5, 0.5073], ["N", 0.1667, 0.8333, 0.5073], ["N", 0.0, 0.0, 0.5073], ["N", 0.1667, 0.3333, 0.5073], ["N", 0.3333, 0.6667, 0.5073], ["N", 0.3333, 0.1667, 0.5073], ["N", 0.5, 0.5, 0.5073], ["N", 0.6667, 0.8333, 0.5073], ["N", 0.5, 0.0, 0.5073], ["N", 0.6667, 0.3333, 0.5073], ["N", 0.8333, 0.6667, 0.5073], ["N", 0.8333, 0.1667, 0.5073], ["Ga", 0.0, 0.5, 0.4673], ["Ga", 0.1667, 0.8333, 0.4673], ["Ga", 0.0, 0.0, 0.4673], ["Ga", 0.1667, 0.3333, 0.4673], ["Ga", 0.3333, 0.6667, 0.4673], ["Ga", 0.3333, 0.1667, 0.4673], ["Ga", 0.5, 0.5, 0.4673], ["Ga", 0.6667, 0.8333, 0.4673], ["Ga", 0.5, 0.0, 0.4673], ["Ga", 0.6667, 0.3333, 0.4673], ["Ga", 0.8333, 0.6667, 0.4673], ["Ga", 0.8333, 0.1667, 0.4673], ["N", 0.1667, 0.6667, 0.4542], ["N", 0.3333, 1.0, 0.4542], ["N", 0.1667, 0.1667, 0.4542], ["N", 0.3333, 0.5, 0.4542], ["N", 0.5, 0.8333, 0.4542], ["N", 0.5, 0.3333, 0.4542], ["N", 0.6667, 0.6667, 0.4542], ["N", 0.8333, 1.0, 0.4542], ["N", 0.6667, 0.1667, 0.4542], ["N", 0.8333, 0.5, 0.4542], ["N", 0.0, 0.8333, 0.4542], ["N", 1.0, 0.3333, 0.4542], ["Ga", 0.1667, 0.6667, 0.4142], ["Ga", 0.3333, 1.0, 0.4142], ["Ga", 0.1667, 0.1667, 0.4142], ["Ga", 0.3333, 0.5, 0.4142], ["Ga", 0.5, 0.8333, 0.4142], ["Ga", 0.5, 0.3333, 0.4142], ["Ga", 0.6667, 0.6667, 0.4142], ["Ga", 0.8333, 1.0, 0.4142], ["Ga", 0.6667, 0.1667, 0.4142], ["Ga", 0.8333, 0.5, 0.4142], ["Ga", 0.0, 0.8333, 0.4142], ["Ga", 1.0, 0.3333, 0.4142], ["N", 0.0, 0.5, 0.4012], ["N", 0.1667, 0.8333, 0.4012], ["N", 0.0, 0.0, 0.4012], ["N", 0.1667, 0.3333, 0.4012], ["N", 0.3333, 0.6667, 0.4012], ["N", 0.3333, 0.1667, 0.4012], ["N", 0.5, 0.5, 0.4012], ["N", 0.6667, 0.8333, 0.4012], ["N", 0.5, 0.0, 0.4012], ["N", 0.6667, 0.3333, 0.4012], ["N", 0.8333, 0.6667, 0.4012], ["N", 0.8333, 0.1667, 0.4012], ["Ga", 0.0, 0.5, 0.3611], ["Ga", 0.1667, 0.8333, 0.3611], ["Ga", 0.0, 0.0, 0.3611], ["Ga", 0.1667, 0.3333, 0.3611], ["Ga", 0.3333, 0.6667, 0.3611], ["Ga", 0.3333, 0.1667, 0.3611], ["Ga", 0.5, 0.5, 0.3611], ["Ga", 0.6667, 0.8333, 0.3611], ["Ga", 0.5, 0.0, 0.3611], ["Ga", 0.6667, 0.3333, 0.3611], ["Ga", 0.8333, 0.6667, 0.3611], ["Ga", 0.8333, 0.1667, 0.3611], ["N", 0.1667, 0.6667, 0.3481], ["N", 0.3333, 1.0, 0.3481], ["N", 0.1667, 0.1667, 0.3481], ["N", 0.3333, 0.5, 0.3481], ["N", 0.5, 0.8333, 0.3481], ["N", 0.5, 0.3333, 0.3481], ["N", 0.6667, 0.6667, 0.3481], ["N", 0.8333, 1.0, 0.3481], ["N", 0.6667, 0.1667, 0.3481], ["N", 0.8333, 0.5, 0.3481], ["N", 0.0, 0.8333, 0.3481], ["N", 1.0, 0.3333, 0.3481], ["H", 0.3333, 1.0, 0.3272], ["H", 0.1667, 0.1667, 0.3272], ["H", 0.3333, 0.5, 0.3272], ["H", 0.5, 0.8333, 0.3272], ["H", 0.6667, 0.6667, 0.3272], ["H", 0.6667, 0.1667, 0.3272], ["H", 0.8333, 0.5, 0.3272], ["H", 0.0, 0.8333, 0.3272], ["H", 1.0, 0.3333, 0.3272], ["Ga", 0.9945, 0.5098, 0.9969], ["Ga", 0.1763, 0.8509, 0.0012], ["Ga", 0.019, 0.9974, 0.0001], ["Ga", 0.1676, 0.338, 0.9982], ["Ga", 0.3376, 0.6909, 0.9977], ["Ga", 0.3175, 0.1503, 0.0017], ["Ga", 0.5025, 0.5015, 0.9959], ["Ga", 0.6758, 0.8367, 0.9977], ["Ga", 0.4821, 0.9747, 0.0017], ["Ga", 0.6514, 0.3196, 0.0009], ["Ga", 0.8309, 0.661, 0.0075], ["Ga", 0.8379, 0.1633, 0.9974], ["N", 0.1629, 0.6714, 0.0128], ["N", 0.3403, 0.0043, 0.0171], ["N", 0.1661, 0.1747, 0.0145], ["N", 0.3361, 0.5111, 0.0091], ["N", 0.5124, 0.8295, 0.015], ["N", 0.4875, 0.329, 0.0121], ["N", 0.6656, 0.6662, 0.0126], ["N", 0.8458, 0.0002, 0.0111], ["N", 0.6616, 0.1532, 0.011], ["N", 0.8213, 0.4885, 0.0137], ["N", 0.996, 0.8252, 0.0155], ["N", 0.9983, 0.3391, 0.0106], ["Ga", 0.1662, 0.6669, 0.0524], ["Ga", 0.3345, 0.0008, 0.0553], ["Ga", 0.1666, 0.1685, 0.0536], ["Ga", 0.3341, 0.5024, 0.0509], ["Ga", 0.5015, 0.8322, 0.0536], ["Ga", 0.4975, 0.3331, 0.0523], ["Ga", 0.6641, 0.667, 0.053], ["Ga", 0.835, 0.9999, 0.0518], ["Ga", 0.6659, 0.1635, 0.052], ["Ga", 0.8327, 0.497, 0.0538], ["Ga", 0.0007, 0.8338, 0.0547], ["Ga", 1.0, 0.3343, 0.0514], ["N", 0.0, 0.5, 0.0662], ["N", 0.1667, 0.8333, 0.0662], ["N", 0.0, 0.0, 0.0662], ["N", 0.1667, 0.3333, 0.0662], ["N", 0.3333, 0.6667, 0.0662], ["N", 0.3333, 0.1667, 0.0662], ["N", 0.5, 0.5, 0.0662], ["N", 0.6667, 0.8333, 0.0662], ["N", 0.5, 0.0, 0.0662], ["N", 0.6667, 0.3333, 0.0662], ["N", 0.8333, 0.6667, 0.0662], ["N", 0.8333, 0.1667, 0.0662], ["Ga", 0.0, 0.5, 0.1062], ["Ga", 0.1667, 0.8333, 0.1062], ["Ga", 0.0, 0.0, 0.1062], ["Ga", 0.1667, 0.3333, 0.1062], ["Ga", 0.3333, 0.6667, 0.1062], ["Ga", 0.3333, 0.1667, 0.1062], ["Ga", 0.5, 0.5, 0.1062], ["Ga", 0.6667, 0.8333, 0.1062], ["Ga", 0.5, 0.0, 0.1062], ["Ga", 0.6667, 0.3333, 0.1062], ["Ga", 0.8333, 0.6667, 0.1062], ["Ga", 0.8333, 0.1667, 0.1062], ["N", 0.1667, 0.6667, 0.1193], ["N", 0.3333, 1.0, 0.1193], ["N", 0.1667, 0.1667, 0.1193], ["N", 0.3333, 0.5, 0.1193], ["N", 0.5, 0.8333, 0.1193], ["N", 0.5, 0.3333, 0.1193], ["N", 0.6667, 0.6667, 0.1193], ["N", 0.8333, 1.0, 0.1193], ["N", 0.6667, 0.1667, 0.1193], ["N", 0.8333, 0.5, 0.1193], ["N", 0.0, 0.8333, 0.1193], ["N", 1.0, 0.3333, 0.1193], ["Ga", 0.1667, 0.6667, 0.1593], ["Ga", 0.3333, 1.0, 0.1593], ["Ga", 0.1667, 0.1667, 0.1593], ["Ga", 0.3333, 0.5, 0.1593], ["Ga", 0.5, 0.8333, 0.1593], ["Ga", 0.5, 0.3333, 0.1593], ["Ga", 0.6667, 0.6667, 0.1593], ["Ga", 0.8333, 1.0, 0.1593], ["Ga", 0.6667, 0.1667, 0.1593], ["Ga", 0.8333, 0.5, 0.1593], ["Ga", 0.0, 0.8333, 0.1593], ["Ga", 1.0, 0.3333, 0.1593], ["N", 0.0, 0.5, 0.1723], ["N", 0.1667, 0.8333, 0.1723], ["N", 0.0, 0.0, 0.1723], ["N", 0.1667, 0.3333, 0.1723], ["N", 0.3333, 0.6667, 0.1723], ["N", 0.3333, 0.1667, 0.1723], ["N", 0.5, 0.5, 0.1723], ["N", 0.6667, 0.8333, 0.1723], ["N", 0.5, 0.0, 0.1723], ["N", 0.6667, 0.3333, 0.1723], ["N", 0.8333, 0.6667, 0.1723], ["N", 0.8333, 0.1667, 0.1723], ["Ga", 0.0, 0.5, 0.2123], ["Ga", 0.1667, 0.8333, 0.2123], ["Ga", 0.0, 0.0, 0.2123], ["Ga", 0.1667, 0.3333, 0.2123], ["Ga", 0.3333, 0.6667, 0.2123], ["Ga", 0.3333, 0.1667, 0.2123], ["Ga", 0.5, 0.5, 0.2123], ["Ga", 0.6667, 0.8333, 0.2123], ["Ga", 0.5, 0.0, 0.2123], ["Ga", 0.6667, 0.3333, 0.2123], ["Ga", 0.8333, 0.6667, 0.2123], ["Ga", 0.8333, 0.1667, 0.2123], ["N", 0.1667, 0.6667, 0.2254], ["N", 0.3333, 1.0, 0.2254], ["N", 0.1667, 0.1667, 0.2254], ["N", 0.3333, 0.5, 0.2254], ["N", 0.5, 0.8333, 0.2254], ["N", 0.5, 0.3333, 0.2254], ["N", 0.6667, 0.6667, 0.2254], ["N", 0.8333, 1.0, 0.2254], ["N", 0.6667, 0.1667, 0.2254], ["N", 0.8333, 0.5, 0.2254], ["N", 0.0, 0.8333, 0.2254], ["N", 1.0, 0.3333, 0.2254], ["H", 0.3333, 1.0, 0.2463], ["H", 0.1667, 0.1667, 0.2463], ["H", 0.3333, 0.5, 0.2463], ["H", 0.5, 0.8333, 0.2463], ["H", 0.6667, 0.6667, 0.2463], ["H", 0.6667, 0.1667, 0.2463], ["H", 0.8333, 0.5, 0.2463], ["H", 0.0, 0.8333, 0.2463], ["H", 1.0, 0.3333, 0.2463], ["La", 0.7503, 0.2421, 0.8752], ["La", 0.3933, 0.183, 0.8751], ["O", 0.1226, 0.7285, 0.717], ["O", 0.2912, 0.6604, 0.8508], ["N", 0.1637, 0.9867, 0.9744], ["N", 0.4683, 0.0198, 0.8563], ["O", 0.6904, 0.585, 0.817], ["O", 0.2054, 0.3001, 0.7487], ["Mg", 0.8997, 0.9496, 0.7442], ["Mg", 0.4924, 0.5056, 0.8082], ["N", 0.4029, 0.6164, 0.7308], ["La", 0.3357, 0.5105, 0.8875], ["O", 0.449, 0.3591, 0.781], ["La", 0.9031, 0.0207, 0.6367], ["N", 0.6784, 0.2586, 0.7201], ["N", 0.0269, 0.3607, 0.8856], ["La", 0.3948, 0.8723, 0.8911], ["O", 0.0685, 0.4404, 0.7184], ["O", 0.0492, 0.0495, 0.7162], ["Mg", 0.4331, 0.4251, 0.7426], ["N", 0.9776, 0.5536, 0.9598], ["Mg", 0.8132, 0.9963, 0.9338], ["La", 0.2111, 0.21, 0.7974], ["Mg", 0.215, 0.1345, 0.7384], ["O", 0.983, 0.5377, 0.7656], ["O", 0.3825, 0.5977, 0.797], ["N", 0.3635, 0.8459, 0.9706], ["La", 0.2422, 0.9082, 0.8297], ["O", 0.353, 0.6617, 0.6133], ["O", 0.2411, 0.2318, 0.6633], ["La", 0.0525, 0.1731, 0.8694], ["O", 0.3757, 0.4344, 0.8435], ["O", 0.9388, 0.0258, 0.7822], ["O", 0.0152, 0.7456, 0.809], ["O", 0.8389, 0.803, 0.6674], ["O", 0.5042, 0.8187, 0.675], ["O", 0.2395, 0.0426, 0.7705], ["N", 0.5696, 0.6698, 0.8959], ["La", 0.1279, 0.7947, 0.7635], ["La", 0.5125, 0.1711, 0.758], ["La", 0.0535, 0.584, 0.8723], ["O", 0.5183, 0.1076, 0.6588], ["N", 0.4023, 0.3201, 0.6053], ["La", 0.3209, 0.4419, 0.6363], ["O", 0.3358, 0.8314, 0.7943], ["La", 0.8272, 0.4826, 0.8016], ["O", 0.3971, 0.2369, 0.7239], ["O", 0.5553, 0.528, 0.9595], ["O", 0.1622, 0.8419, 0.878], ["O", 0.6408, 0.8534, 0.8175], ["La", 0.2771, 0.6741, 0.6984], ["La", 0.3023, 0.0864, 0.6369], ["O", 0.618, 0.5115, 0.7205], ["La", 0.8791, 0.4795, 0.7207], ["La", 0.5939, 0.0994, 0.9437], ["O", 0.8378, 0.4545, 0.8488], ["La", 0.6508, 0.0536, 0.7014], ["N", 0.983, 0.0174, 0.9103], ["Mg", 0.432, 0.7694, 0.8202], ["N", 0.9339, 0.5908, 0.6058], ["O", 0.712, 0.9023, 0.7316], ["La", 0.9034, 0.3401, 0.644], ["O", 0.1553, 0.5115, 0.6601], ["O", 0.5506, 0.5248, 0.6617], ["La", 0.8403, 0.1499, 0.803], ["O", 0.7085, 0.2495, 0.7898], ["La", 0.5482, 0.3233, 0.6881], ["O", 0.0672, 0.0023, 0.6107], ["La", 0.8518, 0.8232, 0.8093], ["O", 0.4687, 0.9533, 0.7368], ["N", 0.3394, 0.9161, 0.6054], ["O", 0.8592, 0.8298, 0.8572], ["Mg", 0.2445, 0.4907, 0.8266], ["O", 0.8136, 0.4825, 0.6686], ["La", 0.1639, 0.6947, 0.6298], ["O", 0.2103, 0.6322, 0.9128], ["O", 0.7797, 0.3074, 0.9205], ["O", 0.1611, 0.3123, 0.9606], ["O", 0.2014, 0.0955, 0.8394], ["O", 0.6052, 0.3605, 0.8885], ["La", 0.1894, 0.1436, 0.9371], ["O", 0.6138, 0.2923, 0.9642], ["La", 0.687, 0.885, 0.8676], ["La", 0.7573, 0.612, 0.6393], ["O", 0.3871, 0.0522, 0.9161], ["O", 0.8327, 0.1505, 0.9594], ["O", 0.9314, 0.7898, 0.7429], ["Mg", 0.9845, 0.8488, 0.8887], ["O", 0.1041, 0.3229, 0.6127], ["La", 0.0977, 0.2674, 0.6973], ["O", 0.8918, 0.6453, 0.8998], ["O", 0.6942, 0.8381, 0.6148], ["O", 0.2678, 0.2764, 0.8975], ["O", 0.6649, 0.0082, 0.9069], ["N", 0.8848, 0.1669, 0.6717], ["La", 0.7386, 0.4812, 0.9355], ["O", 0.1768, 0.8605, 0.6592], ["N", 0.0787, 0.3322, 0.8065], ["O", 0.8329, 0.1102, 0.8502], ["La", 0.0306, 0.8514, 0.6954], ["La", 0.5351, 0.921, 0.6332], ["La", 0.5125, 0.8059, 0.7616], ["O", 0.7867, 0.1386, 0.6132], ["La", 0.1684, 0.4752, 0.7635], ["O", 0.6852, 0.8466, 0.9598], ["La", 0.6993, 0.5687, 0.8667], ["La", 0.622, 0.6951, 0.7005], ["Mg", 0.5808, 0.6839, 0.9374], ["La", 0.0095, 0.3735, 0.9348], ["La", 0.1594, 0.7662, 0.9416]]}, "definitions": "The barrier for holes is the channel's valence edge less the insulator's, and that for electrons is the insulator's conduction edge less the channel's. By our own rule, the glass's valence edge passes over one filled level for every 20 anions, which in oxides usually puts it 0.2 to 0.7 eV under the highest, and with nitrogen can put it further. Its conduction edge passes over up to as many empty levels that are spread over fewer than ten atoms.", "run_times": ["r²SCAN and HSE06 on the channel's crystal (4 atoms): 11 s on 16 vCPUs (Intel Xeon).", "melt, quench and vibrations of the glass with PET-MAD, 6 runs (91 atoms): 867 to 961 s each on 4 vCPUs (Intel Xeon).", "r²SCAN relaxation of the glass in the DFT code, 6 runs (91 atoms): 264 to 582 s each on 16 vCPUs (Intel Xeon).", "levels of the glass in the DFT code, once with HSE06 and twice with dielectric-dependent PBE0, 6 runs (91 atoms): 442 to 531 s each on 16 vCPUs (Intel Xeon).", "melt and quench of the insulator on the channel with PET-MAD, 10 runs (278 atoms): 821 to 1,419 s each on 16 vCPUs (AMD EPYC, Intel Xeon).", "r²SCAN relaxation of the stack in the DFT code, 10 runs (368 atoms): 492 to 2,160 s each on 16 vCPUs (Intel Xeon)."]}